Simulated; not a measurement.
{"formula": "GdMo5O8", "space_group": "P2_1/c", "property": "relaxed structure and formation energy", "method": {"name": "r²SCAN+U (U = 2.7 eV on Mo)", "program": "our DFT code", "known_error": "On oxides and halides with a U in our tests, it missed measured formation enthalpies by 0.03 eV per atom and volumes by 1% on average. Its competing phases and elements may have used any of our builds. Put on one zero, their energies agreed within 0.13 meV per atom in nine of ten, but about one magnetic run in fifty ended in another state."}, "notes": ["The hull is built from a list of measured and predicted phases of these elements, in the same method. Most of those were relaxed by a learned potential and then loosely by DFT, which in a few left the potential's cell as it was.", "The energies of the metals with a U, and of O₂, F₂ and Cl₂, each have a shift that is fitted to measured formation enthalpies.", "A label such as Mo1 counts that element's sites, in the structure's order.", "The formation energy is relative to ferromagnetic hcp Gd, Mo's fitted energy and O₂'s fitted energy.", "Our list of phases has no other structure of this formula, so none was compared.", "In r²SCAN+U, our DFT code puts Mo₂O₃, of which our lists have no measured sample, 0.2 eV per Mo below a mixture of Mo and MoO₂, with the metal at its fitted energy. VASP, whose U acts on other orbitals, puts it 0.1 eV above. So the energy of a reaction in which trivalent Mo changes its valence is unsure by a few tenths of an eV per Mo, which can bear on the energy above the hull.", "The gap in r²SCAN+U may be too narrow, but a U on Mo or W can also open a gap in a crystal that is really a metal.", "r²SCAN+U can choose the wrong magnetic order, or give one to a crystal that really has none."], "caution": "Some of these results are doubtful; see the notes after them.", "values": {"formation_energy_eV_per_atom": -1.988, "energy_above_hull_meV_per_atom": 200, "band_gap_eV": 1.6, "gap_is_direct": false, "least_direct_gap_eV": 1.61, "density_g_per_cm3": 7.15, "volume_Å3_per_atom": 12.69, "magnetic_order": "antiferromagnetic", "kind_of_order_is_decided_in_this_method": true, "net_moment_μB_per_formula_unit": 0.0, "dimensions_of_bonding": 3, "is_polar": false, "nearest_neighbours_Å": {"Mo–O": 2.04, "Gd–O": 2.31}, "neighbours": {"Gd": "9 O (6 at 2.31 to 2.61 and 3 at 3.01 to 3.12 Å) [2 more O at 3.62 to 3.63 Å]", "Mo1 and Mo2": "5 O at 2.06 to 2.15 Å and 4 Mo at 2.87 to 3.05 Å [distorted MoO₅ square pyramid]", "Mo3 and Mo4": "5 O at 2.07 to 2.14 Å and 5 Mo at 2.87 to 3.10 Å [distorted MoO₅ square pyramid]", "Mo5": "4 O (1 at 2.04 and 3 at 2.11 Å) and 7 Mo at 2.96 to 3.05 Å", "O1": "2 Mo at 2.10 and 2.14 Å and 2 Gd at 2.31 and 2.32 Å", "O2, O3, O5 and O6": "3 Mo at 2.06 to 2.14 Å and 1 Gd at 2.34 to 2.61 Å", "O4": "4 Mo (1 at 2.10, 2 at 2.13 and 1 at 2.15 Å) and 1 Gd at 3.09 Å", "O7": "3 Mo (1 at 2.04, 1 at 2.07 and 1 at 2.08 Å) and 1 Gd at 3.12 Å", "O8": "3 Mo (1 at 2.08, 1 at 2.11 and 1 at 2.12 Å) and 1 Gd at 3.01 Å"}, "shortest_distances_of_other_pairs_Å": {"Gd–Mo": 3.37, "Gd–Gd": 3.68}, "lowest_mixture_of_other_formulas": [{"formula": "Mo2O3", "space_group": "R-3c", "share_of_atoms": 0.595, "formation_energy_eV_per_atom": -1.926, "structure_is_by_analogy": true}, {"formula": "GdMoO3", "space_group": "Pnma", "share_of_atoms": 0.357, "formation_energy_eV_per_atom": -2.917, "structure_is_by_analogy": true}, {"formula": "Mo", "share_of_atoms": 0.048}], "energy_above_that_mixture_meV_per_atom": 200}, "structure": {"cell": {"a": 8.182, "b": 8.972, "c": 10.298, "beta": 109.91}, "sites": [["Gd", "4e", 0.204, 0.0171, 0.4631], ["Mo", "4e", 0.1175, 0.6386, 0.4842], ["Mo", "4e", 0.1077, 0.1256, 0.8147], ["Mo", "4e", 0.2961, 0.6368, 0.2802], ["Mo", "4e", 0.3014, 0.1199, 0.1252], ["Mo", "4e", 0.5073, 0.6397, 0.5813], ["O", "4e", 0.095, 0.5043, 0.1415], ["O", "4e", 0.1178, 0.7166, 0.8286], ["O", "4e", 0.0978, 0.2545, 0.4863], ["O", "4e", 0.0858, 0.0006, 0.1444], ["O", "4e", 0.3122, 0.7127, 0.0934], ["O", "4e", 0.2934, 0.2116, 0.3114], ["O", "4e", 0.4842, 0.0044, 0.7577], ["O", "4e", 0.5131, 0.741, 0.9067]], "relaxed_in": "r²SCAN+U (U = 2.7 eV on Mo)", "before_relaxation": {"source": "a calculated one from the Open Quantum Materials Database", "space_group": "P2_1/c", "cell": {"a": 7.575, "b": 9.022, "c": 9.931, "beta": 110.02}, "sites": [["Gd", "4e", 0.2295, 0.0002, 0.4734], ["Mo", "4e", 0.1031, 0.6156, 0.4875], ["Mo", "4e", 0.1143, 0.1185, 0.824], ["Mo", "4e", 0.3058, 0.631, 0.2998], ["Mo", "4e", 0.3301, 0.1288, 0.1178], ["Mo", "4e", 0.4982, 0.6236, 0.5862], ["O", "4e", 0.0958, 0.5064, 0.1479], ["O", "4e", 0.1085, 0.7297, 0.8332], ["O", "4e", 0.1118, 0.2405, 0.4875], ["O", "4e", 0.1214, 0.0074, 0.1755], ["O", "4e", 0.2948, 0.7377, 0.1131], ["O", "4e", 0.2975, 0.2399, 0.2903], ["O", "4e", 0.4788, 0.0034, 0.7284], ["O", "4e", 0.4989, 0.7171, 0.9345]]}}, "notes_on_the_results": {"notes": ["DFT reaches this structure both by itself and after a learned potential has taken the relaxation's first steps. No distortion of lower symmetry was looked for, except any that an order of spins or orbitals brings, so the crystal may be unstable against one.", "The crystal's relaxation moved far from the starting structure.", "Through its 9 O, Gd shares faces with 2 Mo, edges with 1 Gd and 5 Mo, and corners with 10 Mo. Through its 4 to 5 O, each Mo shares a face with 0 to 1 Gd, edges with 0 to 2 Gd and 0 to 3 Mo, and corners with 1 to 3 Gd and 6 to 8 Mo (Mo–O–Mo 84 to 173°).", "The lowest calculated mixture of competing phases rests on the fitted energy of Mo, with which that metal's compounds are usually off by 0.1 eV for each of its atoms, and seldom by over 0.3. Alloys and other metal-rich compounds of Mo are left out in r²SCAN+U, and one of them might lower the mixture.", "Occupations of the d shells' natural orbitals, out of 1 for each spin, with U = 2.7 eV on Mo: Mo1, majority 0.97, 0.92, 0.88, 0.42, 0.32 and minority 0.30, 0.27, 0.16 × 2, 0.12; Mo2, majority 0.97, 0.91, 0.88, 0.41, 0.30 and minority 0.30, 0.27, 0.17, 0.15, 0.13; Mo3, majority 0.98, 0.93, 0.85, 0.42, 0.31 and minority 0.29, 0.27, 0.20, 0.12 × 2; Mo4, majority 0.98, 0.92, 0.85, 0.42, 0.31 and minority 0.30, 0.28, 0.20, 0.13, 0.12. Other sites are left out.", "The electrons with a U may settle in several states, and this is the lowest that a search found in this cell.", "The band gap is indirect, from the zone-boundary point k = (0, 0, 0.5) to a point near k = (0.06, 0.04, −0.23). At their nearest, the two edges' k-points lie 0.20 Å⁻¹ apart. The least direct gap lies at a point near k = (0.04, 0, −0.26). Here k is in the reciprocal axes of the conventional cell.", "A U works against bonds between atoms of Mo or W, and favours moments in their place. In our tests the U stretched the Mo–Mo pairs of four halides 0.6 to 0.7 Å beyond their measured lengths, which r²SCAN alone missed by 0.2 to 0.3. It stretched two other crystals' by 0.2, and left several as they were. In this crystal, atoms of Mo or W have moments, and their polyhedra share edges or faces. Not all such neighbours really bond. But if these do, their moments, their couplings and the gap may be false, and a form with shorter bonds may be more stable. An oxide may also seem much more stable than it is: of 36 with such moments, the U lowered the energy above the hull in 28, and by over 100 meV per atom in 11."]}, "run_times": {"relaxation_and_ground_state": ["The learned potential PET-OMat, first guess at the structure, which DFT may not use (56 atoms): 12 s on 4 vCPUs (Intel Xeon).", "Our DFT code, r²SCAN+U single point, 27 runs (spin-polarised): from 70 s (56 atoms, 18 k-points, light settings) to 26 min (56 atoms, 36 k-points, light settings) on 4 vCPUs, summing to 2.2 h.", "Our DFT code, r²SCAN+U single point, 41 runs (spin-polarised): from 18 s (56 atoms, 12 k-points, light settings) to 4.0 min (56 atoms, 60 k-points) on 16 vCPUs, summing to 43 min.", "Our DFT code, r²SCAN+U single point, 9 runs (spin-polarised, light settings): from 4 s (56 atoms, 12 k-points) to 7 s (112 atoms, 18 k-points) on one H100 GPU, summing to 46 s.", "Our DFT code, r²SCAN+U search for the lowest filling of the orbitals, 3 runs (56 atoms, spin-polarised, light settings): from 2.9 min to 20 min (both of those: 4 k-points) on 4 vCPUs, summing to 29 min.", "Our DFT code, r²SCAN+U search for the lowest filling of the orbitals (56 atoms, 6 k-points, spin-polarised, light settings): 12 min on 16 vCPUs (Intel Xeon 6975P-C).", "Our DFT code, r²SCAN+U single point, 53 runs (spin-polarised): from 36 s to 4.2 min (both of those: 56 atoms, 12 k-points, light settings) on 4 vCPUs, summing to 93 min.", "Our DFT code, r²SCAN+U single point, 43 runs (spin-polarised): from 13 s (56 atoms, 12 k-points, light settings) to 2.0 min (56 atoms, 60 k-points) on 16 vCPUs, summing to 24 min.", "Our DFT code, r²SCAN+U single point, 6 runs (spin-polarised, light settings): from 4 s (112 atoms, 9 k-points) to 5 s (56 atoms, 12 k-points) on one H100 GPU, summing to 28 s.", "Our DFT code, r²SCAN+U relaxation, 5 runs (spin-polarised): from 94 s (56 atoms, 16 k-points, 9 steps) to 7.2 min (112 atoms, 12 k-points, 11 steps) on 16 vCPUs, summing to 20 min.", "Our DFT code, r²SCAN+U relaxation, 8 runs (spin-polarised): from 6 s (56 atoms, 16 k-points, 5 steps) to 15 s (56 atoms, 30 k-points, 10 steps) on one H100 GPU, summing to 87 s.", "Our DFT code, r²SCAN+U single point, 10 runs (spin-polarised): from 87 s to 56 min (both of those: 56 atoms, 12 k-points, light settings) on 16 vCPUs, summing to 1.9 h.", "Our DFT code, r²SCAN+U single point (56 atoms, 12 k-points, spin-polarised, light settings): 34 min on 4 vCPUs (Intel Xeon Platinum 8259CL).", "Our DFT code, r²SCAN+U single point (112 atoms, 9 k-points, spin-polarised, light settings): 6.5 min on 32 vCPUs (AMD EPYC).", "Our DFT code, r²SCAN+U single point (112 atoms, 15 k-points, spin-polarised, light settings): 58 s on one H100 GPU.", "Our DFT code, r²SCAN+U relaxation, 6 runs (spin-polarised): from 1.8 min (112 atoms, 9 k-points, 9 steps) to 3.7 min (56 atoms, 60 k-points, 10 steps) on 16 vCPUs, summing to 15 min.", "Our DFT code, r²SCAN+U relaxation (56 atoms, 24 k-points, spin-polarised, 16 steps): 20 min on 16 vCPUs (AMD EPYC 9R45).", "Our DFT code, r²SCAN+U relaxation (56 atoms, 30 k-points, spin-polarised, 10 steps): 2.7 min on one H100 GPU.", "Our DFT code, r²SCAN+U single point, with its SCF unconverged (56 atoms, 12 k-points, spin-polarised, light settings): 34 min on 4 vCPUs (Intel Xeon 6975P-C).", "Our DFT code, r²SCAN+U search for the lowest filling of the orbitals, with its SCF unconverged (56 atoms, 4 k-points, spin-polarised, light settings): 16 min on 4 vCPUs (Intel Xeon 6975P-C).", "Our DFT code, r²SCAN+U single point with band energies, 4 runs (56 atoms, 60 k-points, spin-polarised): from 2.8 min (bands at 30 k-points) to 5.9 min (bands at 20 k-points) on 16 vCPUs, summing to 16 min.", "Together these used 96 vCPU-hours and 6.3 min of an H100."]}}